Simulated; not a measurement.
{"formula": "SrRh2GaSi", "space_group": "P4/nmm", "property": "orbital make-up of the electronic states", "method": {"name": "r²SCAN, with Löwdin's projections of the states", "program": "our DFT code", "known_error": "In our tests on 61 crystals, our DFT code and VASP agreed within 0.05 eV on a centre and 1 point on a share nine times in ten, but another choice of orbitals often changes a share by 10 to 60% of itself, and typically moves a centre by 0.1 eV, or by 0.3 for an early metal's d and 0.7 for a metal's p."}, "notes": ["Our DFT code projects the states on free atoms' orbitals, made orthogonal by Löwdin's method, and our own script averages over energy, so counts and shares are approximate.", "A shell's centre is the mean energy of the middle 80% of its filled states, over all its element's atoms, and its marks are the means around their 10% and 90% points. Its count includes its share of the bonds, so a formally empty shell has one too.", "Energies are from the Fermi level, and states are counted down to −12 eV, or −17 for Ga 4s, Ga 4p and Si 3p. A shell may have gaps between its marks, so its centre is a mean and needn't be a level. Weight in a distant band can pull a mark far out, and the centre too.", "Densities of states are of both spins, and are converged to about 5%, except beside narrow peaks and in dips. Those at the Fermi level are averaged over about 0.1 eV, so beside a steep edge they take in its tail.", "The rest of the states lies in shells that aren't named, such as most elements' outer s, or in no orbital, as between the atoms. Most metals' empty p shells aren't projected on, so their neighbours' counts and shares take in part of that weight.", "The empty d shell of Sr is projected on for the shares, and not for the counts.", "The d shell of Sr is wide enough to take in part of the neighbours' states, so its weight at the Fermi level can be too high."], "values": {"filled_shells": {"Rh 4d": {"electrons_per_atom": 8.5, "centre_eV": -2.87, "lower_mark_eV": -4.8, "upper_mark_eV": -1.5}, "Ga 4s": {"electrons_per_atom": 1.2, "centre_eV": -6.71, "lower_mark_eV": -8.8, "upper_mark_eV": -2.3}, "Ga 4p": {"electrons_per_atom": 2.1, "centre_eV": -3.27, "lower_mark_eV": -7.1, "upper_mark_eV": -0.6}, "Si 3p": {"electrons_per_atom": 2.9, "centre_eV": -3.7, "lower_mark_eV": -5.3, "upper_mark_eV": -1.0}}, "states_at_the_fermi_level_per_eV_per_atom": 0.39, "mean_states_per_eV_per_atom_in_ranges_from_the_fermi_level": {"−1.5 to 0 eV": 0.4, "−0.3 to 0 eV": 0.34, "0 to 0.3 eV": 0.45, "0 to 1.5 eV": 0.53}, "shares_at_the_fermi_level_percent": {"Rh 4d": 36, "Ga 4p": 21, "Sr 4d": 16, "Si 3p": 14, "Ga 4s": 3, "the rest": 9}, "states_at_the_fermi_level_per_eV_per_atom_of_its_element": {"Sr 4d": 0.32, "Rh 4d": 0.35, "Ga 4s": 0.065, "Ga 4p": 0.42, "Si 3p": 0.27}}, "structure": {"origin_choice": 2, "cell": {"a": 4.215, "c": 10.154}, "sites": [["Sr", "2c", 0.25, 0.25, 0.2491], ["Rh", "2a", 0.75, 0.25, 0], ["Rh", "2c", 0.25, 0.25, 0.6417], ["Ga", "2b", 0.75, 0.25, 0.5], ["Si", "2c", 0.25, 0.25, 0.8822]], "relaxed_in": "r²SCAN", "starting_structure": "a calculated one from the Open Quantum Materials Database"}, "ground_state": {"method": "r²SCAN", "program": "our DFT code", "energy_above_hull_meV_per_atom": 13, "magnetic_order": "none"}, "notes_on_the_results": {"notes": ["Within 1.5 eV of the Fermi level the density of states, per eV and atom and averaged over about 0.1 eV, is highest (0.79) at +0.60 eV. Within 1.5 eV of the Fermi level it is lowest (0.31) at −0.45 eV."]}, "run_times": {"this_property": ["Our DFT code, r²SCAN single point with density of states, 2 runs (10 atoms, 324 k-points, 1,792-point k-mesh for the density of states): 17 s each on 16 vCPUs (AMD EPYC).", "Of these, the runs added for the analysis of the shells (methods run: r²SCAN) used 4.5 vCPU-minutes.", "Of these, the runs added for the analysis of the Fermi level (methods run: r²SCAN) used 4.5 vCPU-minutes.", "A calculation may also rest on runs that weren't added for it."]}}